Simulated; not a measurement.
{"material": "amorphous Al₇₀Si₂₂Ti₈ oxide", "nominal_atomic_percent": {"Al": 26.42, "O": 62.26, "Si": 8.3, "Ti": 3.02}, "how_its_cells_were_made": "The learned potential PET-MAD-S 1.6 cooled 6 melts of about 98 atoms (starting temperature 3700 to 4200 K) at 82 to 92 K/ps, with its pressure corrected to DFT's, to 45% of their starting temperature, and then to 300 K in a few ps. VASP, in r²SCAN+rVV10 without spin, then relaxed each glass's atoms and volume at 0 K. Springs kept the hot anions from pairing. So fast a quench leaves more disorder than a real glass has, and the composition may really crystallise or unmix.", "cell": "Number 5 of 6. One cell's values scatter about the glass's.", "atoms_in_the_cell": {"Al": 26, "O": 61, "Si": 8, "Ti": 3}, "structure": {"method": "A learned potential's quench, last relaxed in r²SCAN+rVV10 by our DFT code.", "cubic_cell_side_angstrom": 10.368, "positions_angstrom": {"Al": [[4.99, 7.89, 1.26], [1.37, 8.85, 7.61], [3.73, 3.23, 8.4], [5.01, 1.9, 6.47], [1.06, 8.32, 3.79], [5.99, 2.88, 0.57], [9.27, 9.93, 5.96], [2.91, 10.35, 2.22], [1.36, 1.55, 0.59], [9.16, 0.2, 8.59], [9.21, 4.27, 5.39], [7.55, 7.11, 6.79], [10.09, 6.25, 7.51], [8.86, 1.2, 3.02], [6.07, 0.73, 3.75], [6.4, 6.46, 3.89], [4.86, 7.8, 8.66], [2.93, 5.95, 0.17], [7.32, 3.63, 3.34], [6.33, 10.04, 10.14], [0.87, 2.62, 6.38], [7.84, 7.91, 9.51], [4.59, 5.03, 2.59], [4.99, 5.51, 6.47], [8.2, 4.79, 0.3], [2.71, 7.1, 6.12]], "O": [[6.19, 6.63, 5.6], [7.98, 7.01, 3.41], [4.49, 1.13, 3.02], [4.14, 1.46, 8.03], [2.82, 4.57, 9.32], [4.85, 9.63, 9.12], [3.93, 9.18, 1.56], [9.07, 4.25, 3.53], [4.41, 3.66, 6.79], [6.52, 7.69, 8.23], [2.98, 1.25, 10.2], [1.24, 10.19, 1.36], [6.17, 1.23, 0.38], [2.35, 1.8, 2.18], [7.15, 3.96, 1.44], [3.88, 0.85, 5.52], [4.3, 7.01, 10.16], [1.26, 7.12, 7.26], [3.53, 3.7, 3.77], [1.2, 4.39, 2.83], [7.62, 3.39, 5.16], [1.32, 6.58, 10.31], [6.7, 9.51, 3.48], [8.02, 8.61, 5.74], [10.11, 9.09, 4.59], [5.27, 6.77, 2.58], [0.92, 3.11, 10.36], [3.16, 5.6, 1.82], [7.83, 9.75, 9.3], [9.01, 5.82, 6.15], [1.82, 2.9, 7.87], [1.3, 1.07, 5.69], [6.71, 2.49, 7.35], [7.21, 1.88, 2.95], [9.07, 10.05, 2.15], [9.75, 8.51, 0.06], [2.38, 9.62, 8.73], [3.6, 5.72, 5.31], [2.28, 9.74, 3.81], [7.91, 3.81, 9.29], [8.88, 7.35, 8.1], [8.81, 0.94, 4.77], [4.63, 3.37, 1.63], [1.68, 6.88, 4.57], [9.99, 2.26, 2.18], [8.3, 6.5, 0.16], [0.14, 4.87, 8.46], [6.41, 5.18, 7.55], [4.03, 6.94, 7.36], [6.0, 4.73, 3.66], [9.75, 4.84, 1.13], [0.31, 7.64, 2.37], [10.08, 0.7, 10.08], [10.26, 9.7, 7.48], [0.94, 4.17, 5.43], [5.34, 3.53, 9.35], [6.33, 1.27, 5.42], [6.48, 8.45, 0.5], [9.48, 2.83, 6.48], [8.37, 0.72, 7.1], [2.44, 9.01, 6.15]], "Si": [[1.27, 3.94, 9.06], [10.16, 3.87, 2.36], [2.52, 0.08, 5.32], [3.71, 2.52, 2.67], [7.87, 1.96, 6.05], [6.64, 3.8, 8.31], [10.09, 9.86, 0.88], [3.55, 0.29, 9.05]], "Ti": [[2.11, 5.0, 4.27], [8.27, 8.67, 3.83], [10.21, 6.83, 0.86]]}}, "density": {"method": "The volume that VASP's r²SCAN+rVV10 gave after the learned potential's quench.", "known_error": "It was 4% from the measured density (root mean square) in 45 oxide glasses and dense films.", "g_per_cm3": 3.05}, "thermal_conductivity": {"method": "Calculated by the harmonic theory of Allen and Feldman, in r²SCAN+rVV10 without spin, by our plane-wave PAW DFT code. That relaxed the cell's atoms again at its volume, to 0.003 eV/Å, and found its force constants by perturbation theory, at 500 eV and Γ. They were interpolated to 4×4×4 wavevectors, with the long-ranged forces of the Born charges. A mode's diffusivity sums its couplings to the others by the heat flux, and we gave that sum's delta function a Gaussian's standard deviation of 1.5 meV, which is four spacings of the lower half of the modes. The modes have Bose–Einstein statistics, and the structure is frozen at every temperature. Anharmonicity, the long free paths of sound waves, any electrons' heat and a film's interfaces are left out.", "known_error": "It usually reads low, and it failed its check on films. For about 55 bulk oxide glasses at room temperature, it gave a median 0.8 of the measured value, and 0.65 to 1.1 for eight in ten. About a quarter of those were measured as diffusivities, which we multiplied by our own heat capacities. For 19 oxide and nitride films the median was 0.8 too, but that range was 0.5 to 1.6, and it predicted the changes between one laboratory's films no better than assuming none. In–Zn and In–Ga–Zn oxides read 0.45 to 0.75, and no oxide of Hf or Zr could be checked. Other temperatures are nearly unchecked, and the cold values can be much lower still, as Si₃N₄'s was at 100 K.", "at_300_k_w_per_m_k": 1.27, "along_x_y_and_z_at_300_k_w_per_m_k": [1.28, 1.34, 1.19], "by_temperature_w_per_m_k": {"100 K": 0.518, "150 K": 0.795, "200 K": 1.0, "250 K": 1.16, "300 K": 1.27, "400 K": 1.42, "500 K": 1.51, "600 K": 1.56}}, "dielectric_response": {"method": "Perturbation theory in r²SCAN+rVV10 by our DFT code, on a shifted 2×2×2 mesh, with the ions' part from the harmonic modes at Γ. One soft mode can dominate that part in a cell.", "known_error": "These weren't themselves checked against measurements. In 356 oxide cells both constants were a median 2% above those of a method in VASP, whose static constant erred by about 25% against measured oxides. That one was 1.6 to 1.8 times too high for five of nine films with much La or Zr, and only 0.4 to 0.6 of the four highest measured constants, those of Nb₂O₅, SrTa₂O₆, LaLuO₃ and a bismuth borate.", "electronic_dielectric_constant": 2.86, "static_dielectric_constant": 8.11, "mean_born_charges_e": {"Al": 2.84, "O": -1.84, "Si": 3.33, "Ti": 3.9}}, "run_times": ["r²SCAN+rVV10 relaxation, perturbation theory with a field and Allen–Feldman sums in our DFT code (98 atoms): 360 s on 16 vCPUs (AMD EPYC)."]}